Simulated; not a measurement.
{"molecule": "Ni(allyl)", "what": "The cross section and rate for the ionisation of (allyl)nickel by electrons, with its polarisability, in the gas", "formula": "C3H5Ni", "ligands": {"allyl": "allyl"}, "about": "Each species is calculated as one molecule in vacuum, in its lowest form found. Molecules are chosen to fill series, and some have never been made.", "series": ["The ions of M(allyl), in the gas", "The ions of NiX, in the gas"], "method": {"structure": "The lowest form found of the neutral, a doublet, from starts that the learned potential OrbMol-v2 proposed. It was relaxed in ωB97X-D3(BJ), in PySCF.", "cross_section": "The binary-encounter-Bethe (BEB) model of Kim and Rudd (Phys. Rev. A 50, 3954), a formula with no fitted constant, on the binding and kinetic energies of Hartree–Fock orbitals from PySCF 2.15.1. Those are in def2-TZVP. The level with the largest share (95%) of the orbital that ωB97X-D3(BJ)'s ion lacks is moved to ωB97M-V's vertical ionisation energy, as is any that lies above that, and the others keep Hartree–Fock's energies, which are often too deep. The rates depend strongly on those levels, so they're rougher than the peak. It's the total over all the ions that a collision gives, but leaves out excitation followed by autoionisation. Orbitals of like energies are listed together. Atoms beyond Ne have that basis uncontracted, and SBKJC core potentials, after Huo and Kim (Chem. Phys. Lett. 319, 576). Ionisation from those cores is left out.", "on_G₀W₀'s_levels": "The same sum, on ωB97X-D3(BJ)'s orbitals in that basis, with their binding energies from PySCF's G₀W₀ (density-fitted, by analytic continuation), and with no level moved. Each estimates a band of the photoelectron spectrum, without spin–orbit coupling, though beyond about 20 eV a real band often breaks up into satellites. Levels that DFT puts deeper than 40 eV only keep DFT's energies, and are marked so. A level's make-up is Löwdin's, in the free atoms' orbitals. Each spin has levels of its own, which only roughly stand for the ion's multiplets.", "dipole_and_polarisability": "ωB97M-V without its VV10 term, in PySCF, with all electrons in x2c-TZVPPall and diffuse functions. The polarisability is the electronic part alone, from the dipole in small static fields."}, "checks_against_measurements": ["On 1 measured peak cross section of a transition metal's compound, BEB on Hartree–Fock's levels is off by 0.30 Å² (2.0%), but that is too few to judge. BEB on G₀W₀'s levels is off by 9.7%.", "The rates, and the cross sections away from the peak, aren't checked.", "On 23 measured first photoelectron bands of transition metals' compounds (mostly closed shells), G₀W₀ is off by a mean of 0.25 eV (2.6%) and at most 0.7 eV, which passes the limit of 5% that was set beforehand. Their deeper levels aren't checked.", "On 16 measured polarisabilities (of hydrides, halides, three metallocenes and OsO4), ωB97M-V is off by a mean of 0.31 Å³ (3.6%), which passes the limit of 6% that was set beforehand, as do its trends. It had no case like this one, so this counts as unchecked."], "doubts": ["Some of these results are doubtful; see the notes after them."], "vertical_ionisation_energy_eV": {"ωB97M-V": 6.87, "PBE0-D3(BJ)": 6.87, "r²SCAN-D4": 6.82, "B2GP-PLYP-D3(BJ)": 6.99, "CCSD(T)": 6.78}, "Hartree–Fock_orbitals_[binding_eV,kinetic_eV,electrons]": [[6.8, 38.4, 1, "moved to the ionisation energy"], [7.7, 33.3, 1], [10.6, 180.0, 1], [11.0, 199.9, 1], [11.4, 67.4, 1], [11.6, 219.0, 1], [11.9, 50.7, 1], [12.3, 125.7, 1], [12.7, 216.2, 3], [13.3, 66.8, 1], [13.4, 217.3, 1], [13.7, 32.0, 1], [14.0, 49.2, 1], [14.3, 86.1, 1], [15.2, 95.5, 1], [15.4, 36.3, 1], [15.8, 140.2, 1], [17.3, 38.6, 1], [17.3, 43.1, 1], [20.1, 33.9, 2], [24.2, 38.7, 2], [28.8, 40.0, 2], [83.0, 124.7, 3], [85.1, 125.2, 1], [87.3, 125.9, 2], [129.0, 65.8, 1], [132.0, 66.1, 1], [304.9, 435.9, 6]], "BEB_cross_section_Å²": {"8 eV": 0.194, "10 eV": 0.722, "12 eV": 1.24, "15 eV": 2.32, "20 eV": 4.32, "30 eV": 7.31, "50 eV": 9.98, "70 eV": 10.7, "100 eV": 10.7, "200 eV": 9.09, "500 eV": 5.79, "1000 eV": 3.66}, "its_peak": {"eV": 82, "Å²": 10.8}, "BEB_rate_coefficient_for_Maxwellian_electrons_m³_per_s": {"kT = 2 eV": {"value": 7.9e-16, "with_the_methods'_highest_and_lowest_ionisation_energies": [7.5e-16, 8.2e-16]}, "kT = 3 eV": {"value": 4e-15, "with_the_methods'_highest_and_lowest_ionisation_energies": [3.9e-15, 4.1e-15]}, "kT = 5 eV": {"value": 1.9e-14, "with_the_methods'_highest_and_lowest_ionisation_energies": [1.8e-14, 1.9e-14]}, "kT = 10 eV": {"value": 8e-14, "with_the_methods'_highest_and_lowest_ionisation_energies": [7.9e-14, 8.1e-14]}}, "on_G₀W₀'s_levels": {"G₀W₀_levels_[binding_eV,kinetic_eV,electrons,make-up]": [[6.7, 62.1, 1, "81% C 2p"], [7.5, 207.6, 1, "90% Ni 3d"], [7.9, 78.7, 1, "68% C 2p, 28% Ni 3d"], [7.9, 206.9, 2, "90% Ni 3d"], [8.3, 213.3, 1, "90% Ni 3d"], [8.5, 219.6, 3, "94% Ni 3d"], [9.0, 217.0, 1, "92% Ni 3d"], [10.1, 172.9, 1, "69% Ni 3d, 26% C 2p"], [11.3, 31.2, 2, "75% C 2p"], [12.9, 35.5, 2, "64% C 2p, 30% H 1s"], [12.9, 57.8, 1, "55% C 2p, 28% H 1s"], [13.0, 39.9, 1, "61% C 2p, 27% H 1s"], [14.3, 34.3, 2, "69% C 2p, 24% H 1s"], [15.9, 32.7, 2, "62% C 2p, 26% H 1s"], [18.2, 34.0, 2, "36% C 2p, 33% H 1s"], [21.2, 39.4, 2, "48% C 2s, 25% C 2p"], [24.8, 40.6, 2, "66% C 2s"], [71.8, 124.8, 4, "100% Ni 3p", "DFT's"], [73.4, 125.4, 2, "100% Ni 3p", "DFT's"], [113.1, 65.8, 2, "99% Ni 3s", "DFT's"], [279.1, 435.5, 6, "99% C 1s", "DFT's"]], "BEB_cross_section_Å²": {"8 eV": 0.157, "10 eV": 0.804, "12 eV": 1.58, "15 eV": 3.08, "20 eV": 5.68, "30 eV": 9.37, "50 eV": 12.5, "70 eV": 13.3, "100 eV": 13.3, "200 eV": 11.2, "500 eV": 7.18, "1000 eV": 4.54}, "its_peak": {"eV": 82, "Å²": 13.4}, "BEB_rate_coefficient_for_Maxwellian_electrons_m³_per_s": {"kT = 2 eV": 9.3e-16, "kT = 3 eV": 5e-15, "kT = 5 eV": 2.4e-14, "kT = 10 eV": 1e-13}, "agreement": "Its first level, at 6.74 eV, is 2% below ωB97M-V's vertical ionisation energy. Its peak is 24% above that on Hartree–Fock's levels, and its rate at kT = 3 eV is 24% above theirs."}, "in_ωB97M-V": {"dipole_moment_D": 2.25, "mean_polarisability_Å³": 9.77}, "atoms_in_ωB97X-D3(BJ)_Å": "Ni 0.000 0.000 0.000; C 0.111 -0.973 1.803; C -1.207 -0.685 1.367; C -1.723 -1.109 0.117; H 0.564 -1.927 1.537; H 0.453 -0.544 2.738; H -1.763 0.079 1.910; H -2.713 -0.778 -0.174; H -1.418 -2.073 -0.286", "notes_on_the_results": {"doubts": ["In ωB97M-V, Ni(allyl)⁺ at the neutral's structure is a mixture of spins (⟨S²⟩ is 0.35, against 0.00 for a pure singlet), and no energy is corrected for that."]}, "run_times": ["ωB97X-D3(BJ) relaxations of a neutral species, with its vibrations, and its single points in four functionals and with spin–orbit coupling, and its ions at that structure, its Hartree–Fock orbitals and its dipole in small fields, in PySCF (9 atoms): 910 s on 4 vCPUs (AMD EPYC).", "ωB97X-D3(BJ) single points of a neutral and its cation, with the neutral's Hartree–Fock orbitals and G0W0 levels, in PySCF (9 atoms): 111 s on 4 vCPUs (Intel Xeon)."]}